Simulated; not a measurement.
{"formula": "Na2PdH2F8", "space_group": "C2/m", "property": "spin–orbit splittings at the band edges", "method": {"name": "r²SCAN with spin–orbit coupling", "program": "dft", "known_error": "In our tests on 11 semiconductors with no atom heavier than tellurium, r²SCAN's split-off energies were typically 5% under the measured ones (in Carrier and Wei, arXiv:cond-mat/0403409), while its gaps are usually too narrow, and its spin splittings have had only one test against measurement (Sakano et al., arXiv:1205.3005)."}, "notes": ["The bands, and so the gap, were made self-consistent with spin–orbit coupling, with no atom moved.", "The crystal has an inversion, which with time reversal keeps every level twofold, so no band's spins are split.", "Coordinates of k are in the reciprocal axes of the conventional cell.", "The remaining notes are on the crystal's structure and ground state.", "In our tests on compounds of Rh, Ir, Pd, Pt or Au with oxygen or a halogen, the gap in r²SCAN was typically 30 to 50% narrower than HSE06's, which may itself be too wide."], "structure": {"cell": {"a": 7.388, "b": 8.058, "c": 5.391, "beta": 114.4}, "sites": [["Na", "4g", 0, 0.2667, 0], ["Pd", "2c", 0, 0, 0.5], ["H", "4i", 0.3573, 0, 0.2867], ["F", "4i", 0.1423, 0, 0.2709], ["F", "4i", 0.4681, 0, 0.2383], ["F", "8j", 0.1644, 0.169, 0.7357]], "relaxed_in": "r²SCAN", "starting_structure": "a guess, made by putting other elements into another crystal's structure, and relaxing or resizing it with learned potentials"}, "values": {"r²SCAN_gap_without_the_coupling_eV": 2.53, "r²SCAN_gap_with_the_coupling_eV": 2.51, "valence_top_at": "near k = (0.03, 0.75, −0.47)", "conduction_bottom_at": "zone-boundary point k = (1, 0, −0.5)", "valence_spin_splitting_meV": 0, "valence_spin_splitting_coefficient_α_eV_Å": 0, "conduction_spin_splitting_meV": 0, "conduction_spin_splitting_coefficient_α_eV_Å": 0}, "ground_state": {"method": "r²SCAN", "program": "dft", "energy_above_hull_meV_per_atom": 0, "magnetic_order": "none"}, "notes_on_the_results": {"notes": ["Without the coupling, neither edge is a threefold level that lies clear of the other bands, so no split-off energy is given."]}, "run_times": {"this_property": ["r²SCAN+SOC single point with band energies (13 atoms, 60 k-points, with a search for the band edges over many further k-points): 8 s on 16 vCPUs (AMD EPYC)."]}}